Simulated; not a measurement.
{"formula": "AgSbTe2", "space_group": "P4/mmm", "property": "electric field gradients and quadrupole couplings", "method": {"name": "r²SCAN+rVV10", "program": "dft", "known_error": "In our tests on 74 crystals, 83 quadrupole couplings of various elements lay typically 10% from the measured ones, and within 25% four times in five, though small ones can be far off."}, "notes": ["Spin–orbit coupling is left out, which can move the gradients at and beside Sb and Te. In our tests it moved some heavy elements' by next to nothing, and Bi's in Bi₂Se₃ by over half."], "caution": "Some of these results are doubtful; see the notes after them.", "values": {"sites": null}, "structure": {"cell": {"a": 4.294, "c": 6.012}, "sites": [["Ag", "1a", 0, 0, 0], ["Sb", "1d", 0.5, 0.5, 0.5], ["Te", "1b", 0, 0, 0.5], ["Te", "1c", 0.5, 0.5, 0]], "relaxed_in": "r²SCAN+rVV10", "starting_structure": "a calculated one from the Materials Project"}, "ground_state": {"method": "r²SCAN+rVV10", "program": "dft", "energy_above_hull_meV_per_atom": 67, "magnetic_order": "none"}, "notes_on_the_results": {"notes": ["The gradients are for atoms at rest. Vzz is the tensor's principal value of largest size, in 10²¹ V/m², and η its asymmetry. C_Q is the size of eQVzz/h, for ¹²¹Sb, which has spin 5/2 and Q = −543 mb (Stone, IAEA, INDC(NDS)-0833, 2021). A site's number counts its element's sites in the structure's order. None is given as a value, since a gradient at Sb didn't settle.", "The gradient at Sb didn't settle, since its Vzz of about −0.99 changes by 0.31 on a coarser mesh of k-points.", "Vzz at other sites: Ag +0.39, Te1 −30.6, Te2 +30.7.", "At another element's site that isn't called unsure, a coarser mesh of k-points may change the gradient by up to a quarter, or by 0.04 × 10²¹ V/m² where it is small.", "The remaining notes are on the crystal's structure and ground state.", "Another structure of this formula, one from the Materials Project in space group R-3m, lies 57 meV per atom below the crystal."]}, "run_times": {"this_property": ["r²SCAN+rVV10 single point with electric field gradients, 2 runs (4 atoms): 5 s (3,528 k-points) and 13 s (8,788 k-points) on 16 vCPUs (AMD EPYC)."]}}